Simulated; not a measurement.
{"formula": "AgF2", "space_group": "Cmce", "property": "band gap", "method": {"name": "HSE06, without phonons or spin–orbit coupling", "program": "dft", "known_error": "We have no test on such magnets, and in our tests on 44 magnetic insulators of 3d metals HSE06 missed the measured gap by 0.7 eV on average."}, "notes": ["HSE06's band edges were sought on its k-mesh, at points where the ground state's bands lie at or near their edges, and where its own levels pointed to a narrower gap. So a place that symmetry doesn't fix is usually taken from those bands, and is only rough.", "Coordinates of k are in the reciprocal axes of the conventional cell.", "The remaining notes are on the crystal's structure and ground state.", "r²SCAN can choose the wrong magnetic order, or give one to a crystal that really has none."], "values": {"band_gap_eV": 2.65, "gap_type": "indirect", "valence_top_at": "zone-boundary point k = (0.5, 0.5, 0.5)", "conduction_bottom_at": "near k = (0.5, 0.1, 0.17)", "least_direct_gap_eV": 2.74, "least_direct_gap_at": "zone-boundary point k = (0.5, 0.5, 0.5)", "sizes_of_the_largest_moments_within_atomic_spheres_μB": {"Ag": 0.6}}, "measured": ["Measured on AgF2 (alpha-AgF2, Pbca): band gap 2.2 eV (ceramic, spectroscopic ellipsometry).", "Measured on AgF2 (Pbca): ordered moment 0.7 μB (for Ag).", "Measured on AgF2 (Pbca): ordered moment 0.7 μB (powder, for Ag, neutron diffraction).", "Measured on AgF2 (orthorhombic, Pbca): ordered moment 0.66 μB (for Ag, 4.2 K)."], "structure": {"cell": {"a": 5.653, "b": 5.722, "c": 5.173}, "sites": [["Ag", "4a", 0, 0, 0], ["F", "8e", 0.25, 0.1473, 0.25]], "relaxed_in": "r²SCAN", "starting_structure": "a calculated one from the Materials Project"}, "ground_state": {"method": "r²SCAN", "program": "dft", "energy_above_hull_meV_per_atom": 0, "band_gap_eV": 0.8, "magnetic_order": "antiferromagnetic"}, "notes_on_the_results": {"notes": ["The remaining notes are on the crystal's structure and ground state.", "The crystal's relaxation began in space group P2_1/c with 6 atoms in the primitive cell, and ended within 0.03 Å of the higher symmetry of space group Cmce."]}, "run_times": {"this_property": ["HSE06 single point with band energies (6 atoms, 90 k-points, bands at 7 k-points, spin-polarised): 1.8 min on 16 vCPUs (Intel Xeon)."]}}